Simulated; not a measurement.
{"formula": "TeO2", "space_group": "P4_12_12", "property": "point defect", "of": {"defect": "interstitial O"}, "method": {"name": "r²SCAN supercell at one k-point, searched from several starting structures in PBEsol, corrected for its size, and set against HSE06's band edges, with the energies of the states that are stable or nearly so from a larger supercell of 96 atoms", "program": "VASP 6.6.1, with our DFT code for the band edges and the permittivity, and pydefect 0.10.1 for the correction", "known_error": "This sort of defect wasn't checked systematically, but donors' levels deeper than 0.1 eV were 0.4 eV from measured ones on average, and anion vacancies' 0.6 eV; formation energies were 0.5 eV off for Schottky and Frenkel pairs, nearly all in halides, and a like calculation of neutral oxygen vacancies was 0.8 eV off; those tests had no larger supercell."}, "notes": ["Charges from 0 to −2 were calculated, in a supercell of 48 atoms whose images lie 9.7 Å apart. There, at one mean-value k-point, away from Γ, VASP relaxed 20 defect structures with PBEsol, and then, with r²SCAN, the best at each charge that the defect held. A relaxation stops, often at its first step in the second functional, once it is predicted to gain under 4 meV more in the first or 8 meV in the second, and that gain is counted. One that runs out of steps may have up to 50 meV left. The size correction (after Kumagai and Oba) uses a static permittivity of 20 to 24 by axis.", "The remaining notes are on the crystal's structure and ground state.", "The gap in r²SCAN is typically 20 to 30% too narrow, by our tests."], "caution": "Some of these results are doubtful; see the notes after them.", "structure": {"cell": {"a": 4.845, "c": 7.704}, "sites": [["Te", "4a", 0.0299, 0.0299, 0], ["O", "8b", 0.1389, 0.262, 0.184]], "relaxed_in": "r²SCAN", "starting_structure": "a calculated one from the Materials Project"}, "values": {"host_band_gap_eV": 4.16, "stable_charges": [0, -2], "further_charges_may_be_stable": true, "transition_levels": [{"charges": "0/-2", "above_valence_band_eV": 1.69, "below_conduction_band_eV": 2.47}], "formation_energy_with_fermi_level_at_valence_band_top_eV": {"0": 2.26, "-2": 5.63}, "formation_energy_with_fermi_level_in_mid_gap_eV": 1.48, "growth_for_these_energies": {"favours_the_defect": "most", "chemical_potentials_from_elements_at_0_K_eV": {"O": -1.1}, "in_equilibrium_with": ["O₂ gas at 1000 K and 1 bar"]}, "opposite_growth": {"chemical_potentials_from_elements_at_0_K_eV": {"O": -1.58}, "in_equilibrium_with": ["elemental Te"], "adds_to_formation_energy_eV": 0.49}}, "ground_state": {"method": "r²SCAN", "program": "our DFT code", "energy_above_hull_meV_per_atom": 0, "magnetic_order": "none"}, "notes_on_the_results": {"notes": ["Aligned by the mean electrostatic potential, HSE06's valence-band top lies 0.50 eV below r²SCAN's, and its conduction-band bottom 0.25 eV above r²SCAN's, whose gap is 3.40 eV with the supercell's settings. These values leave out spin–orbit coupling, which narrows the ground state's gap by 0.09 eV. Unless it is said below, a deep level stays put while those edges move, so its depth changes by that edge's shift.", "With r²SCAN, VASP also relaxed the states that are stable or nearly so in a larger supercell, of 96 atoms whose images lie 12.4 Å apart, and corrected them likewise. That changed their energies by −0.04 eV at 0, −0.10 eV at −1, −0.03 eV at −1 with the hole trapped and −0.25 eV at −2. The results include those changes, while the structures, the relaxation that follows a capture and any other state's energy are the first cell's. Counting from the valence-band top, the first cell alone gave (0/−2) at 1.79 eV. A still larger cell might move (0/−2) and the formation energy by up to as much again, either way.", "The level (0/−2) takes more than one electron at once (negative U), and there the charge −1 lies 0.49 eV higher with its hole self-trapped (and its self-interaction taken out).", "At a charge of −2, it has 3 Te at 1.94 to 2.31 Å and 1 O at 2.35 Å, and one O atom has moved 0.9 Å away from it. At a charge of 0, it has 1 Te at 1.78 Å.", "From its element at 0 K, whatever else that would form, it costs 1.10 eV less.", "The following capture's numbers are only for information, and aren't settled, since one of its two states is never stable. At a charge of −1 the defect can capture an electron from the conduction-band bottom, which frees 2.96 eV. The atoms then move, by 6.8 amu^½ Å in mass-weighted distance, and give 1.18 eV to phonons, so the emission peaks at 1.77 eV. Of that relaxation, 0.36 eV is the correction for the cell's size, mostly for the ions' polarisation beyond it. The motion and its forces are only those within the cell. By the forces that set off that motion, the phonons' mean energy is 58 meV, and so the Huang–Rhys factor is 21. That makes the band 0.61 eV wide at half its height in the cold, and 0.68 eV at 300 K. The two states' parabolas cross 0.66 eV up, which is the classical barrier to capture without light. Any error in HSE06's gap passes into these energies. This capture is at the level (−1/−2), 1.20 eV above the valence-band top and 2.96 eV below the conduction-band bottom. That isn't among the levels above, since the state at a charge of −1 misses being stable by 0.49 eV where it comes nearest. In that state the hole traps itself. 27% of its orbital is on one Te, with 39% in all on three O nearby. The Te's 5 bonds to O, of 1.87 to 2.47 Å, change by between −0.54 and +0.08 Å. The Te moves 0.20 Å relative to those neighbours. A bond breaks between one O and one Te, which part from 2.31 to 2.79 Å.", "No run was made at a positive charge, since the search stops where PBEsol shows no level of the defect's own for more holes, so such a state isn't ruled out.", "With the Fermi level at the valence-band top, the formation energy is 4.43 eV at a charge of −1. By these runs that charge is never stable.", "O₂ is taken as no richer than at 1000 K and 1 bar, and all else is at 0 K. With the Fermi level less than 1.34 eV below the conduction-band bottom its energy is below zero, so it would form until it had pushed the Fermi level back.", "Only the nearest neighbours are listed, so longer bonds may be left out. HSE06 often makes so wide a gap too narrow, by a few tenths of an eV or, in the widest, by over 2 eV, so levels may lie further from one edge or both than is given, and one just inside the true gap may be missed. The edges' error also passes into the formation energies of charged states, and of those with a shallow or localised carrier.", "Another form of this crystal is 1 meV per atom lower, so this one may be unstable to a distortion that this supercell can't hold.", "The remaining notes are on the crystal's structure and ground state.", "The crystal's relaxation began in space group P2_12_12_1 with 12 atoms in the primitive cell, and ended within 0.03 Å of the higher symmetry of space group P4_12_12."]}, "run_times": {"this_property": ["Our DFT code, r²SCAN single point, 2 runs (12 atoms): 14 s (75 k-points) and 18 s (216 k-points) on 4 vCPUs (AMD EPYC).", "Our DFT code, HSE06 single point with band energies (12 atoms, 32 k-points, bands at 3 k-points): 34 s on 16 vCPUs (AMD EPYC).", "Our DFT code, r²SCAN single point with band energies (12 atoms, 96 k-points, bands at 4 k-points): 7 s on 4 vCPUs (AMD EPYC).", "Our DFT code, r²SCAN DFPT Γ-point phonons, permittivity and Born charges with their ground state (12 atoms, 75 k-points, further k-points of its own for the field's response): 28 s on 16 vCPUs (AMD EPYC).", "pydefect, finite-size charge corrections, 24 runs: 2 to 3 s each on 4 vCPUs (AMD EPYC), summing to 64 s.", "Its runs, timed or not, include those on the perfect crystal, and any on an element, but not those behind its hull of competing phases."]}}